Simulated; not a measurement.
{"formula": "Sr2SnO4", "space_group": "Cmce", "property": "quasiparticle band gap", "method": {"name": "G₀W₀ from r²SCAN, without phonons or spin–orbit coupling, but for the values that name the coupling", "program": "dft", "known_error": "In our tests on 25 oxides such as SnO₂, CaO and LaAlO₃, G₀W₀ from r²SCAN missed 12 measured band gaps by 0.4 eV on average, either way, and lay 0.3 above 13 edges of absorption."}, "notes": ["For the gap with spin–orbit coupling, each band edge is moved as the coupling moves it in r²SCAN.", "Excitons absorb light below this gap: by some tens of meV in a covalent semiconductor, by up to several tenths of an eV in an oxide, and by 1 to 4 eV where molecular ions or separate groups, such as NO₂⁻ or VO₄³⁻, hold them.", "The DFT code gives the quasiparticle levels, and our own scripts extrapolate them in plane waves and k-points and interpolate them onto a denser mesh of k-points.", "Coordinates of k are in the reciprocal axes of the conventional cell."], "structure": {"cell": {"a": 5.718, "b": 12.535, "c": 5.807}, "sites": [["Sr", "8f", 0, 0.1469, 0.4873], ["Sn", "4a", 0, 0, 0], ["O", "8e", 0.25, 0.4833, 0.25], ["O", "8f", 0, 0.1628, 0.0468]], "relaxed_in": "r²SCAN", "starting_structure": "a calculated one from the Materials Project"}, "values": {"band_gap_eV": 5.24, "gap_type": "indirect", "valence_top_at": "near k = (0, 1, 0.3)", "conduction_bottom_at": "Γ", "least_direct_gap_eV": 5.36, "least_direct_gap_at": "Γ", "numerical_error_eV": 0.07, "quasiparticle_weight_at_valence_top": 0.77, "quasiparticle_weight_at_conduction_bottom": 0.84, "gap_between_the_same_states_in_r²SCAN_eV": 3.67, "gap_between_the_same_states_with_bare_exchange_eV": 12.8, "band_gap_with_spin_orbit_eV": 5.25, "least_direct_gap_with_spin_orbit_eV": 5.36}, "measured": ["Measured: optical gap 4.6 eV (roughly, at an unstated temperature, by optical absorption)."], "ground_state": {"method": "r²SCAN", "program": "dft", "energy_above_hull_meV_per_atom": 0, "band_gap_eV": 3.67, "band_gap_with_spin_orbit_eV": 3.67, "magnetic_order": "none"}, "notes_on_the_results": {"notes": ["On 36 k-points, with the screening and the empty bands cut off at 100 eV, G₀W₀'s gap is an unconverged 4.97 eV. Extrapolating the mesh, from 15 and 36 points, changes that by −0.02 eV. Extrapolating the basis, by runs with harder PAW files and cutoffs of up to 260 eV on a coarser mesh, and by a remainder that is fitted to higher cutoffs in small cells, changes it by +0.30 eV. The numerical error is about ±0.07 eV, mostly from the basis.", "Spin–orbit coupling changes r²SCAN's gap by under 0.02 eV."]}, "run_times": {"this_property": ["G₀W₀@r²SCAN quasiparticle energies with their ground state, 4 runs (14 atoms): from 56 s (4 k-points, 531 bands, 100 eV screening cutoff) to 4.2 min (15 k-points, 531 bands, 100 eV screening cutoff) on 4 vCPUs, summing to 10 min.", "G₀W₀@r²SCAN quasiparticle energies with their ground state, 2 runs (14 atoms): 4.5 min (4 k-points, 2,047 bands, 260 eV screening cutoff) and 5.3 min (36 k-points, 531 bands, 100 eV screening cutoff) on 16 vCPUs.", "r²SCAN single point with band energies, 2 runs (14 atoms, 48 k-points): 10 s (bands at 11 k-points) and 10 s (bands at 1 k-point) on 4 vCPUs (Intel Xeon).", "r²SCAN+SOC single point with band energies (14 atoms, 48 k-points, with a search for the band edges): 85 s on 16 vCPUs (AMD EPYC).", "Together these used 3.7 vCPU-hours."]}}